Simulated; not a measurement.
{"formula": "Ge", "space_group": "Fd-3m", "property": "surface energy and band edges", "of": {"face": "(1 1 0)", "termination": "Ge, with Ge at 2.01 Å beneath it as cut"}, "method": {"name": "r²SCAN on a slab, with HSE06 for the band edges that are marked so", "program": "dft", "known_error": "In our tests on ten faces, ionisation energies were on average 0.4 eV off in HSE06 and 0.8 in r²SCAN, and up to 1.1 and 1.7 too low (MgO), and seven faces' affinities 0.3 and 0.4 eV off on average, and up to 0.9 and 1.2; the surface energy is untested."}, "notes": ["The band edges given are the crystal's own.", "Broken Ge–Ge bonds may be left dangling, and a face that rebonds can have a far lower energy and other band edges.", "The surface stress is rough: in our test on one face of a metal, it went from 0.8 to 1.9 N/m with the mesh and the thickness.", "The cut breaks 8.8 Ge–Ge (2.46 Å) bonds per nm², for the two new faces together.", "The slab is bare and stoichiometric. A learned potential (PET-OMat) chose its cut and starting positions, from which r²SCAN relaxed it, with its middle held. A reconstruction may have been missed."], "caution": "Some of these results are doubtful; see the notes after them.", "values": {"surface_energy_J_per_m2": 1.21, "ionisation_energy_eV": 4.72, "electron_affinity_eV": 4.35, "ionisation_energy_hse06_eV": 4.8, "electron_affinity_hse06_eV": 4.03, "work_function_eV": 4.81, "gap_at_face_eV": 0.0, "tensile_surface_stress_averaged_over_directions_N_per_m": 0.4, "outer_atoms_move_out_from_slab_middle_A": {"Ge": {"least": -0.46, "greatest": 0.32}}}, "measured": ["The measured ionisation energy is 4.8 eV, on the (111) face (quoted by Chen and Pasquarello, Physical Review B, 2014).", "A measured value depends on the face, and on how clean and flat the surface was.", "Measured on Ge (Fd-3m): electron affinity 4.13 eV (300 K).", "Measured on Ge (diamond structure, Fd-3m): electron affinity 4 eV (298 K).", "Measured on Ge (Fd-3m): ionisation energy 4.8 eV (photoelectric threshold).", "Measured on Ge (Fd-3m): ionisation energy 4.9 eV (photoemission threshold).", "Measured on Ge (Fd-3m): ionisation energy 4.8 eV (300 K, photoelectric threshold).", "Measured on Ge (Fd-3m): surface energy 1.06 J/m² ({111} implied).", "Measured on Ge (diamond, Fd-3m): work function 5 eV.", "Measured on Ge (Fd-3m): work function 4.73 eV (photoelectric).", "Measured on Ge (Fd-3m): work function 4.4 eV (300 K)."], "structure": {"origin_choice": 2, "cell": {"a": 5.673}, "sites": [["Ge", "8a", 0.125, 0.125, 0.125]], "relaxed_in": "r²SCAN", "starting_structure": "a measured one from the Crystallography Open Database", "slab": {"atoms": 22, "thickness_A": 22.1, "surface_cell": {"a": 4.01, "b": 5.67, "gamma": 90.0}}}, "ground_state": {"method": "r²SCAN", "program": "dft", "energy_above_hull_meV_per_atom": 0, "magnetic_order": "none"}, "notes_on_the_results": {"notes": ["The face has states of its own at the Fermi level. Moments or a larger reconstruction could open a gap and lower the energy.", "HSE06 was run on a mesh that is coarse for a slab with no gap, so its band edges are less sure.", "Another cut of this face gives 1.35 J/m².", "The remaining notes are on the crystal's structure and ground state.", "In r²SCAN, a gap as narrow as this crystal's is often half the real one, or less."]}, "run_times": {"this_property": ["The learned potential PET-OMat, screening and relaxations of candidate slabs, 3 runs (at most 128 atoms): from 19 s (1 face) to 48 s (7 faces) on 16 vCPUs, summing to 1.7 min.", "r²SCAN relaxation in a fixed cell, 10 runs (cell with vacuum): from 9 s (10 atoms, 81 k-points, 3 steps) to 18 min (44 atoms, 36 k-points, 6 steps) on 16 vCPUs (AMD EPYC), summing to 37 min.", "r²SCAN relaxation in a fixed cell (10 atoms, 36 k-points, cell with vacuum, 3 steps): 19 s on 4 vCPUs (AMD EPYC).", "r²SCAN single point, 8 runs: from 14 s (14 atoms, 196 k-points, cell with vacuum) to 3.8 min (44 atoms, 70 k-points, cell with vacuum) on 16 vCPUs, summing to 8.8 min.", "r²SCAN single point, 8 runs: from 7 s (10 atoms, 25 k-points, cell with vacuum) to 2.5 min (32 atoms, 10 k-points, cell with vacuum) on 4 vCPUs (AMD EPYC), summing to 5.6 min.", "r²SCAN single point with band energies (32 atoms, 28 k-points, bands at 26 k-points, cell with vacuum): 3.1 min on 16 vCPUs (AMD EPYC).", "r²SCAN single point with band energies (2 atoms, 7×7×7 k-mesh, bands at 1 k-point): 1 s on 4 vCPUs (AMD EPYC).", "HSE06 single point with band energies (2 atoms, 7×7×7 k-mesh, bands at 3 k-points): 10 s on 16 vCPUs (Intel Xeon).", "HSE06 single point, 4 runs (cell with vacuum): from 32 s (10 atoms, 25 k-points) to 30 min (32 atoms, 10 k-points) on 16 vCPUs (AMD EPYC), summing to 45 min.", "Together these used 26 vCPU-hours.", "These runs were for 4 cuts of its faces together."]}}